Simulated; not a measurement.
{"material": "amorphous Ta₀.₈Ti₀.₂O₂.₄ on GaN", "family": "amorphous insulators on GaN and silicon carbide", "design": {"channel": "GaN", "host": "Ta", "guest": "Ti", "share": 0.2, "nitrogen": 0}, "what": "one cell of amorphous Ta₀.₈Ti₀.₂O₂.₄", "formula": "Ta24Ti6O72", "method": "Quenched from the melt with the learned potential PET-MAD, which also gave the vibrations, and relaxed with its cell in r²SCAN (our DFT code). The gap with vibrations is from one snapshot, so its difference from the gap at rest is noisy. A gap is at Γ. It passes over one filled level for every 20 anions, and up to as many empty ones that are spread over fewer than ten atoms. The optical permittivity is from r²SCAN in VASP.", "check_against_measurements": {"summary": "Barriers for holes were compared with 18 photoemission values from three groups, mostly of simple oxides on GaN. A change of insulator within one group's values was 0.63 eV off, against 1.03 eV for predicting no change, but among the metal oxides alone it was hardly better than predicting no change. Barriers for electrons failed the same check (1.6 eV off, no better than no change), and oxynitrides, the interface's own dipole and the other properties are unchecked.", "properties": {"barrier for holes": {"bar": "missed, with an error in a change of 0.63 eV, where 0.5 was allowed and predicting no change gives 1.03", "least_change_taken_as_resolved": "0.65 eV"}}, "failed": {"barrier for electrons": "an error in a change of 1.63 eV, against a bar of 0.50 and 1.60 for predicting no change"}}, "known_limit": "Against 12 measured cases on GaN and SiC, ten of this method's conduction edges were within about 0.8 eV, as often high as low. MgO's was about 3 eV too low, and that of an oxide of Al and Ti 1.5 eV too high. So a change in the barrier for electrons between insulators was no better than predicting none.", "caveats": ["By our own rule, a cell is partly crystallised if its cations' strongest Bragg peak is over half a perfect crystal's. Glassy ones have 0.15 to 0.4 of it, and some lie between.", "The hybrid's gaps of these glasses can miss those of real films by about 2 eV either way. Silica's is 9.9 eV against a measured 8.9 (Afanas'ev and Stesmans, 2000), and MgO's barriers on GaN are 2.3 eV for holes and 0.1 for electrons, against a measured 1.2 and 2.8 (Supardan and colleagues, 2019)."], "quench_ps": 13.8, "partly_crystallised": false, "density_g_cm3": 6.136, "optical_permittivity_zz": 3.904, "gap_ev": {"r2scan": 3.875, "hse06": 5.053, "dielectric_dependent_pbe0": 5.882, "dielectric_dependent_pbe0_with_vibrations": 5.526}, "cations": {"Ta": {"anions_around": 5.542, "median_bond_angstrom": 1.937}, "Ti": {"anions_around": 5.833, "median_bond_angstrom": 1.97}}, "largest_force_left_ev_angstrom": 0.022, "structure_from_learned_potential": {"lattice_angstrom": [[11.628, 0.0, 0.0], [0.0, 11.628, 0.0], [0.0, 0.0, 11.628]], "sites_fractional": [["O", 0.9129, 0.6685, 0.2114], ["Ta", 0.3796, 0.9438, 0.7957], ["Ta", 0.9024, 0.0498, 0.7305], ["O", 0.8214, 0.7263, 0.786], ["Ta", 0.3763, 0.3811, 0.3345], ["O", 0.7697, 0.5235, 0.3993], ["O", 0.6368, 0.5393, 0.6161], ["Ta", 0.0521, 0.2802, 0.5659], ["O", 0.1388, 0.668, 0.186], ["O", 0.0326, 0.8749, 0.2103], ["Ta", 0.3432, 0.182, 0.5717], ["O", 0.3617, 0.0955, 0.8579], ["O", 0.751, 0.45, 0.1632], ["O", 0.3019, 0.9122, 0.9416], ["O", 0.1921, 0.1853, 0.6162], ["Ta", 0.1848, 0.5196, 0.2181], ["O", 0.8952, 0.9017, 0.6345], ["O", 0.6977, 0.3408, 0.5429], ["Ta", 0.4396, 0.9386, 0.4928], ["O", 0.3257, 0.8258, 0.5192], ["O", 0.0851, 0.2594, 0.4169], ["Ta", 0.9382, 0.7449, 0.6631], ["O", 0.2824, 0.5926, 0.5749], ["O", 0.9917, 0.596, 0.7411], ["O", 0.0384, 0.0146, 0.807], ["O", 0.6797, 0.2275, 0.1716], ["O", 0.9706, 0.8946, 0.0047], ["O", 0.7154, 0.139, 0.4101], ["O", 0.0938, 0.7515, 0.5957], ["O", 0.4075, 0.0417, 0.1148], ["Ta", 0.2738, 0.4756, 0.6981], ["O", 0.6068, 0.3332, 0.7453], ["Ti", 0.6642, 0.9297, 0.7139], ["O", 0.8361, 0.3763, 0.9502], ["O", 0.8148, 0.4378, 0.7227], ["O", 0.3731, 0.341, 0.6444], ["O", 0.6114, 0.3328, 0.9682], ["Ti", 0.846, 0.802, 0.9144], ["O", 0.869, 0.1783, 0.8296], ["Ta", 0.5374, 0.4017, 0.6082], ["O", 0.1418, 0.0276, 0.018], ["O", 0.6676, 0.6727, 0.2103], ["O", 0.9334, 0.394, 0.5369], ["O", 0.7181, 0.7686, 0.003], ["O", 0.7341, 0.0827, 0.6611], ["Ti", 0.3015, 0.081, 0.0047], ["Ta", 0.004, 0.0176, 0.1379], ["O", 0.579, 0.9559, 0.5691], ["O", 0.0868, 0.1245, 0.222], ["Ta", 0.0652, 0.6287, 0.8766], ["Ta", 0.2491, 0.7377, 0.6371], ["O", 0.3118, 0.531, 0.3237], ["Ta", 0.1885, 0.3569, 0.9712], ["O", 0.6386, 0.7731, 0.6885], ["O", 0.0551, 0.3085, 0.0828], ["Ta", 0.944, 0.2559, 0.9545], ["O", 0.4961, 0.9029, 0.3429], ["O", 0.2313, 0.3375, 0.2519], ["Ti", 0.0211, 0.7487, 0.1194], ["O", 0.4723, 0.7759, 0.1205], ["O", 0.9377, 0.6762, 0.9838], ["O", 0.2465, 0.4752, 0.0772], ["O", 0.2719, 0.8757, 0.239], ["O", 0.8574, 0.6431, 0.5647], ["Ti", 0.0747, 0.2859, 0.2528], ["Ta", 0.5854, 0.6858, 0.0517], ["O", 0.1445, 0.4036, 0.6389], ["O", 0.8584, 0.0223, 0.2304], ["Ta", 0.1263, 0.8986, 0.9003], ["O", 0.5436, 0.9459, 0.8088], ["Ta", 0.7901, 0.1616, 0.2681], ["Ta", 0.4123, 0.9039, 0.2021], ["O", 0.4786, 0.3449, 0.2137], ["Ta", 0.7873, 0.5802, 0.2513], ["Ta", 0.6108, 0.3734, 0.1182], ["Ta", 0.8031, 0.4882, 0.5638], ["O", 0.3731, 0.0227, 0.6468], ["O", 0.3736, 0.0737, 0.4419], ["O", 0.1426, 0.7527, 0.9807], ["O", 0.0758, 0.4864, 0.9402], ["Ta", 0.5445, 0.6595, 0.752], ["O", 0.9101, 0.1321, 0.0517], ["O", 0.2787, 0.2328, 0.0274], ["Ti", 0.6733, 0.1825, 0.5545], ["O", 0.5114, 0.704, 0.9051], ["O", 0.0476, 0.4533, 0.2651], ["O", 0.2231, 0.8744, 0.7524], ["O", 0.9563, 0.1566, 0.6127], ["Ta", 0.7107, 0.4109, 0.8432], ["O", 0.4114, 0.7652, 0.7195], ["O", 0.5216, 0.2112, 0.5715], ["O", 0.5553, 0.5289, 0.0788], ["O", 0.2805, 0.4101, 0.848], ["O", 0.3194, 0.2748, 0.4399], ["O", 0.0197, 0.7982, 0.8117], ["O", 0.6512, 0.5568, 0.8518], ["O", 0.2163, 0.6242, 0.778], ["O", 0.9041, 0.2654, 0.2794], ["O", 0.4883, 0.4235, 0.4499], ["O", 0.0831, 0.27, 0.8702], ["O", 0.7906, 0.9452, 0.8245], ["O", 0.4497, 0.5257, 0.7056]]}, "structure_after_r2scan": {"lattice_angstrom": [[11.337, 0.05, 0.19], [0.05, 11.467, 0.305], [0.19, 0.305, 12.047]], "sites_fractional": [["O", 0.9114, 0.6685, 0.2037], ["Ta", 0.3938, 0.9392, 0.7916], ["Ta", 0.8791, 0.0981, 0.7669], ["O", 0.7833, 0.7596, 0.7876], ["Ta", 0.3881, 0.384, 0.3399], ["O", 0.7753, 0.5293, 0.3985], ["O", 0.641, 0.5273, 0.5986], ["Ta", 0.0566, 0.2809, 0.5636], ["O", 0.1416, 0.6585, 0.1635], ["O", 0.0473, 0.871, 0.1927], ["Ta", 0.3458, 0.1814, 0.5726], ["O", 0.3907, 0.0886, 0.8604], ["O", 0.7554, 0.4396, 0.1722], ["O", 0.2978, 0.9088, 0.93], ["O", 0.1903, 0.1785, 0.6217], ["Ta", 0.1911, 0.511, 0.2108], ["O", 0.8425, 0.886, 0.6195], ["O", 0.7076, 0.3255, 0.5435], ["Ta", 0.4591, 0.9408, 0.4937], ["O", 0.3376, 0.8318, 0.5316], ["O", 0.0844, 0.2395, 0.4189], ["Ta", 0.9246, 0.7482, 0.6679], ["O", 0.2789, 0.6041, 0.5808], ["O", 0.9558, 0.6043, 0.7626], ["O", 0.0243, 0.0375, 0.8146], ["O", 0.6833, 0.2165, 0.1707], ["O", 0.9615, 0.9001, 0.003], ["O", 0.7189, 0.1271, 0.4099], ["O", 0.0829, 0.7667, 0.6061], ["O", 0.4021, 0.0221, 0.1144], ["Ta", 0.2706, 0.4781, 0.694], ["O", 0.6038, 0.326, 0.7456], ["Ti", 0.6959, 0.9009, 0.6993], ["O", 0.8343, 0.4071, 0.9571], ["O", 0.8209, 0.4246, 0.7104], ["O", 0.369, 0.34, 0.6427], ["O", 0.616, 0.3229, 0.9688], ["Ti", 0.8375, 0.8176, 0.9171], ["O", 0.8386, 0.2241, 0.8495], ["Ta", 0.542, 0.3916, 0.6101], ["O", 0.1428, 0.0281, 0.0071], ["O", 0.6604, 0.6627, 0.2066], ["O", 0.9472, 0.4007, 0.5204], ["O", 0.7084, 0.787, 0.0116], ["O", 0.7378, 0.0867, 0.671], ["Ti", 0.3127, 0.0681, 0.9956], ["Ta", 0.0099, 0.0204, 0.1291], ["O", 0.6013, 0.9638, 0.5628], ["O", 0.0936, 0.1215, 0.2117], ["Ta", 0.0515, 0.6323, 0.879], ["Ta", 0.2443, 0.7492, 0.6455], ["O", 0.3153, 0.5318, 0.3135], ["Ta", 0.2017, 0.3588, 0.9726], ["O", 0.6203, 0.7554, 0.6599], ["O", 0.0602, 0.3196, 0.0907], ["Ta", 0.9507, 0.2881, 0.9789], ["O", 0.506, 0.9018, 0.3462], ["O", 0.2393, 0.3324, 0.2554], ["Ti", 0.0194, 0.7491, 0.1086], ["O", 0.4551, 0.7643, 0.1288], ["O", 0.9223, 0.6812, 0.9823], ["O", 0.2593, 0.4671, 0.074], ["O", 0.2713, 0.8647, 0.271], ["O", 0.8638, 0.6398, 0.5707], ["Ti", 0.0826, 0.2764, 0.2663], ["Ta", 0.579, 0.6895, 0.0543], ["O", 0.1415, 0.4029, 0.6402], ["O", 0.8636, 0.0143, 0.2251], ["Ta", 0.1185, 0.9097, 0.8883], ["O", 0.5565, 0.923, 0.7944], ["Ta", 0.7918, 0.1515, 0.2687], ["Ta", 0.4109, 0.8918, 0.2175], ["O", 0.4892, 0.347, 0.2182], ["Ta", 0.7864, 0.5735, 0.2493], ["Ta", 0.6191, 0.3677, 0.112], ["Ta", 0.807, 0.4865, 0.5573], ["O", 0.3854, 0.0221, 0.6476], ["O", 0.389, 0.0793, 0.4466], ["O", 0.1331, 0.7554, 0.9659], ["O", 0.0747, 0.4886, 0.9455], ["Ta", 0.5415, 0.652, 0.7561], ["O", 0.9131, 0.143, 0.0481], ["O", 0.2852, 0.2239, 0.0163], ["Ti", 0.6772, 0.168, 0.5509], ["O", 0.5206, 0.6982, 0.9072], ["O", 0.0496, 0.4469, 0.265], ["O", 0.2142, 0.8875, 0.7489], ["O", 0.9471, 0.1789, 0.6329], ["Ta", 0.7205, 0.3926, 0.837], ["O", 0.3961, 0.7601, 0.7376], ["O", 0.5234, 0.2108, 0.5757], ["O", 0.5679, 0.5259, 0.0678], ["O", 0.283, 0.4165, 0.8444], ["O", 0.3144, 0.281, 0.4463], ["O", 0.9991, 0.8116, 0.8098], ["O", 0.6518, 0.5398, 0.8287], ["O", 0.1968, 0.6244, 0.7722], ["O", 0.9063, 0.2573, 0.2785], ["O", 0.4943, 0.42, 0.4498], ["O", 0.0808, 0.2773, 0.8828], ["O", 0.7941, 0.9645, 0.8345], ["O", 0.4503, 0.5228, 0.7014]]}, "run_times": ["r²SCAN and HSE06 on the channel's crystal in our DFT code (4 atoms): 11 s on 16 vCPUs (Intel Xeon).", "melt, quench and vibrations of the glass with PET-MAD, 6 runs (102 atoms): 1,696 to 1,771 s each on 4 vCPUs (AMD EPYC).", "r²SCAN relaxation of the glass in our DFT code, 6 runs (102 atoms): 335 to 1,285 s each on 16 vCPUs (AMD EPYC, Intel Xeon).", "levels of the glass in our DFT code, once with HSE06 and twice with dielectric-dependent PBE0, 6 runs (102 atoms): 290 to 463 s each on 16 vCPUs (AMD EPYC, Intel Xeon).", "melt and quench of the insulator on the channel with PET-MAD, 10 runs (279 atoms): 1,245 to 2,553 s each on 16 vCPUs (AMD EPYC).", "r²SCAN relaxation of the stack in our DFT code, 10 runs (369 atoms): 307 to 922 s each on 16 vCPUs (AMD EPYC, Intel Xeon)."]}